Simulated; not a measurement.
{"fragment": "SiCl2I", "formula": "SiCl2I", "face": "C49-TiSi₂(021)", "about": "Part of a network of reactions for the thermal atomic layer deposition of TiSi2 on itself. The slab was cut from the crystal at rev-vdW-DF2's lattice (a = 3.537, b = 13.585, c = 3.572 Å), and is 8.6 Å thick, with its lowest 56% of atoms held and Si outermost. In rev-vdW-DF2 it had the lowest surface energy, by only 0.1%, of 34 endings of 9 low-index faces that aren't polar, each in its smallest cell, at chemical potentials midway between those of the film's equilibria with its two neighbouring solids. In rev-vdW-DF2's tests of this slab with Cl, CO and an adatom, a finer k-mesh than the energies' moved an energy of adsorption by up to 0.010 eV (0.7%), a wider cell (where the site was the same) by 0.01 eV (0.8%), and more held layers by 0.04 eV (3.3%), where the percentages are of those energies' mean size. By rev-vdW-DF2's static energies this ending would take up more Si even at the film's Si-poor limit, so a lone fragment here binds to a face that would probably be partly covered. The solid TiSi2 of a cycle's reactions is the usual form, against which this one's static energy is -0.015 eV an atom in rev-vdW-DF2. The film is taken to be this form of the crystal, though it may grow in another, or be amorphous.", "method": "Plane-wave PAW DFT. rev-vdW-DF2 made the structures and vibrations, from starts that learned potentials proposed, and r²SCAN+rVV10, optB88-vdW and RPBE are single points on those structures. optB88-vdW is close kin to rev-vdW-DF2, so their agreement shows little, and RPBE has no dispersion, so it binds large fragments too weakly. A star marks what is adsorbed. Each fragment is alone in its cell on a clean face, where a film that grows is crowded and rough. Energies are electronic, with no zero-point energy unless they say so. The slab is Ti30Si60, with its lowest 50 atoms held, in a cell of 1.36 nm² by 25 Å, with a dipole correction. Its k-mesh is 2×2 shifted for structures and 3×3 for energies, which are extrapolated from a Gaussian smearing of 0.2 eV. Each energy had a search for lower electronic states. rev-vdW-DF2's also tested for a magnet, and the other methods have spin only where it found one. Free molecules and solids were relaxed in rev-vdW-DF2 too, in cells and meshes of their own, and each method has one cutoff for them and the slab. Atoms count as bonded within 1.22 times the sum of their covalent radii plus 0.1 Å, and hollows of different stacking aren't told apart. Wavenumbers are with the slab held still, so by the reduced mass the stretch of a bond to one of its atoms is too low, by up to about half where that atom is much the lighter.", "search": "The learned potential PET-MAD relaxed 112 starts, which were made by docking it at random sites. It then tried 64 changes to the lowest. Another learned potential relaxed 144 more starts. DFT relaxed 6 of the proposed structures.", "known_errors": ["Against 9 binding energies of H, O and small molecules on Ru, Rh and Ir, derived from measurements, the mean absolute error was 0.33 eV (29% of the mean size) in rev-vdW-DF2, 0.49 (43%) in r²SCAN+rVV10, 0.33 (29%) in optB88-vdW and 0.29 (25%) in RPBE. In rev-vdW-DF2, all of them were too strong. RPBE's error is mostly that of NH₃ and two alkanes, which it binds too weakly or not at all. In rev-vdW-DF2, 7 differences between them of over 0.2 eV (0.61 on average) were 25% off, and 100% had the right sign. So rev-vdW-DF2 missed our pass mark (0.2 eV and 25%, with differences under 50% off and 85% right in sign). Trends between faces are barely tested. No measured case had a halogen, a precursor or a large ligand, or was on Mo or a compound.", "A random 75 early fragments were searched again, about three times as hard and from another seed. In rev-vdW-DF2 that found a state over 0.1 eV lower (3% of a mean formation energy) in 6 of them, by at most 0.8 eV. The larger ones among them had had about 50 to 65 starts on PET-MAD, where later ones have 112."], "first_starts_that_became_something_else_on_PET-MAD": {"SiCl2* + I*": 29, "SiCl* + Cl* + I*": 15, "SiClI* + Cl*": 11, "SiI* + 2 Cl*": 2}, "formation_energy_eV": {"reaction": "2 HCl(g) + SiH4(g) + HI(g) → SiCl2I* + 3.5 H2(g)", "rev-vdW-DF2": -3.29, "r²SCAN+rVV10": -3.4, "optB88-vdW": -3.34, "RPBE": -1.73, "range": "1.67 eV, 57% of their mean size (0.11 eV without RPBE)", "signs": "agree"}, "in_rev-vdW-DF2": {"bonded": "Si to 1 Si and 1 Ti; Cl to 1 Ti; I to 1 Si and 1 Ti", "bonds_to_the_slab_Å": {"Si2–Si(s)": [2.3], "Si2–Ti(s)": [2.59], "Cl3–Ti(s)": [2.65], "I4–Si(s)": [2.51], "I4–Ti(s)": [3.19]}, "own_bonds_Å": {"Cl1–Si2": 2.1, "Si2–Cl3": 2.25}, "bader_charge_e": -0.79, "bader_charges_e": {"Cl1": -0.73, "Si2": 1.04, "Cl3": -0.71, "I4": -0.38}, "work_function_eV": {"clean": 4.95, "with_it": 5.0}, "d_band_centre_of_the_bonded_atoms_when_clean_eV": 1.01, "largest_move_of_a_slab_atom_Å": 1.34, "wavenumbers_cm-1": "44 59 63 97 104 122 138 142 191 300 329 484", "poses_and_their_eV_above_it_on_the_structures_mesh": [["Si to 1 Si and 1 Ti; Cl to 1 Ti; I to 1 Si and 1 Ti", 0.0], ["Si to 1 Si", 0.12], ["Si to 1 Si", 0.15], ["Si to 1 Si; I to 1 Si and 1 Ti", 0.15], ["Si to 1 Si; I to 1 Si and 2 Ti", 0.18]], "structure_Å": "Cl1 0.00 0.00 3.07; Si2 0.33 -0.83 1.16; Cl3 1.13 -2.87 1.66; I4 -2.57 -2.06 1.73; Ti(s) -1.20 -0.95 -0.93; Si(s) 2.28 0.03 0.29; Ti(s) 1.56 -3.34 -0.91; Si(s) -2.99 -3.10 -0.52"}, "doubts": ["Some of these results are doubtful; see the notes after them."], "notes_on_the_results": {"doubts": ["It moves an atom of the slab by 1.34 Å, so it doesn't simply lie on the face as that was cut.", "It is 0.12 eV higher in rev-vdW-DF2 in the lowest pose found with no bond past the usual limit.", "In DFT 1 of its 6 starts didn't stay whole, and the lowest of those became SiCl2* + I*, so this minimum may be a high and short-lived one, whose energy is no guide to how strongly the face binds it."]}, "run_times": ["a search for a fragment's poses with the learned potential PET-MAD (94 atoms): 471 s on 16 vCPUs (Intel Xeon).", "relaxations with a learned potential, and not DFT (94 atoms): 22 s on one shared H100.", "rev-vdW-DF2 relaxation of a slab, 7 runs (90 to 94 atoms): 52 to 206 s each on 16 vCPUs (AMD EPYC, Intel Xeon).", "rev-vdW-DF2 single point on a slab, with a search for lower electronic states, 3 runs (90 to 94 atoms): 31 to 310 s each on 16 vCPUs (AMD EPYC, Intel Xeon).", "r²SCAN+rVV10 single point on a slab, with a search for lower electronic states, 2 runs (90 to 94 atoms): 119 to 249 s each on 16 vCPUs (AMD EPYC).", "optB88-vdW single point on a slab, with a search for lower electronic states, 2 runs (90 to 94 atoms): 33 to 96 s each on 16 vCPUs (AMD EPYC, Intel Xeon).", "RPBE single point on a slab, with a search for lower electronic states, 2 runs (90 to 94 atoms): 44 to 69 s each on 16 vCPUs (AMD EPYC, Intel Xeon).", "rev-vdW-DF2 force constants of an adsorbate by finite differences in the DFT code (94 atoms): 389 s on 16 vCPUs (AMD EPYC)."]}